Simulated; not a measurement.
{"series": "Wet etching by H₂SO₅, as an oxidant, with 3 further water molecules: Si(SiH₃)–H, with H or F on the centre", "what_changes": "the number of F groups on the centre", "about": "These values are gathered from the members' own records, and the series may have further members that aren't given here. A pair of members is compared in the methods that have both. The methods disagree on it if two put it in opposite orders, each by more than any stated margin, and it's otherwise too close to tell if one is within that margin. Signs are counted likewise. A percentage is null where the mean size is within the margin. Agreement between methods doesn't show that they're right.", "quantities": [{"quantity": "the free-energy barrier at 25 °C, in kJ/mol, as the largest rise from the separate reactants, their complex or an intermediate", "methods_and_checks": ["Each cluster is a free molecule, whose name gives the bond that breaks after a dash, or as atoms 1 and 2 of its SMILES, and one step's rate isn't a film's etch rate. The functionals' values are def2-TZVPD single points by PySCF 2.15.1, in SMD water unless another continuum is named, on B3LYP-D4's structures, which a learned potential proposed, and with B3LYP-D4's vibrations. Any CCSD(T) is Psi4 1.11's DLPNO, with MP2's correction to the basis limit and ωB97M-V's solvation. The separate reactants are the cluster alone, and the etchant with its waters, each at 1 mol/L but for water, which is pure. Every method's barrier is along the path whose top is the lowest found by ωB97M-V, though it may start from a minimum beside that path, and every method's highest free energy is on that same path, which needn't be the lowest by the other methods. These calculations missed their check against measurements. ωB97M-V's barriers are 13 kJ/mol (17%) off on average for molecules in water, and order 49 of 53 clearly different pairs rightly, but its differences are about as far off as the measured ones are large. Against films' etch rates it's 27 kJ/mol (30%) off for Si, Ge and their compounds, and 44 (54%) too low for metals' oxides. It orders only 24 of 35 clear pairs of films rightly, and wrongly makes nitride faster than silica in dilute HF, and Ge slower than Si in H₂O₂.", "In our oxidations by peroxides, ωB97M-V is on average 14 kJ/mol (about 12% of the barrier) above CCSD(T) at 100 highest saddles whose O–O is over 1.7 Å, by up to 49, but on average level with it at 292 shorter ones. So a barrier with a long O–O is probably too high, and its choice between two mechanisms with unlike O–O lengths is unreliable.", "The products' complex is the lowest oxidised form that was found, which may lie further steps beyond the last saddle.", "The etchant's parts start together, and the cost of bringing them together from a dilute bath is left out."], "members": [{"member": "SiH₂(SiH₃)–H", "note": "Oxidation in one step. Its zero leaves out the coming together of HSO₅⁻ and H₃O⁺ from a dilute bath, whose free energy is +20 kJ/mol by ωB97M-V at 1 mol/L, from three waters round each. Its record lists a doubt.", "ωB97M-V": 143.1, "PBE0-D3(BJ)": 112.0, "r²SCAN-D4": 77.5, "LC-ωPBE-D3(BJ)": 161.7, "CCSD(T)": 114.5, "ωB97M-V in C-PCM": 144.7}, {"member": "Si(SiH₃)F₂–H", "note": "Oxidation in several steps. Its zero leaves out the coming together of HSO₅⁻ and H₃O⁺ from a dilute bath, whose free energy is +20 kJ/mol by ωB97M-V at 1 mol/L, from three waters round each.", "ωB97M-V": 97.1, "PBE0-D3(BJ)": 80.9, "r²SCAN-D4": 53.8, "LC-ωPBE-D3(BJ)": 110.7, "ωB97M-V in C-PCM": 112.2}], "agreement": {"margin": 4.0, "all methods": {"on_each_member's_sign": {"agree": 2, "disagree": 0}, "on_each_pair's_order": {"agree": 1, "disagree": 0}}, "PBE0-D3(BJ) against ωB97M-V": {"on_each_member's_sign": {"agree": 2, "disagree": 0}, "on_each_pair's_order": {"agree": 1, "disagree": 0}, "mean_difference": -23.6, "mean_absolute_difference_as_percent_of_the_mean_size": 19.7, "mean_absolute_difference_in_changes_between_members_as_percent_of_their_mean_size": 32.4}, "r²SCAN-D4 against ωB97M-V": {"on_each_member's_sign": {"agree": 2, "disagree": 0}, "on_each_pair's_order": {"agree": 1, "disagree": 0}, "mean_difference": -54.4, "mean_absolute_difference_as_percent_of_the_mean_size": 45.3, "mean_absolute_difference_in_changes_between_members_as_percent_of_their_mean_size": 48.5}, "LC-ωPBE-D3(BJ) against ωB97M-V": {"on_each_member's_sign": {"agree": 2, "disagree": 0}, "on_each_pair's_order": {"agree": 1, "disagree": 0}, "mean_difference": 16.1, "mean_absolute_difference_as_percent_of_the_mean_size": 13.4, "mean_absolute_difference_in_changes_between_members_as_percent_of_their_mean_size": 10.9}, "ωB97M-V in C-PCM against ωB97M-V": {"on_each_member's_sign": {"agree": 2, "disagree": 0}, "on_each_pair's_order": {"agree": 1, "disagree": 0}, "mean_difference": 8.35, "mean_absolute_difference_as_percent_of_the_mean_size": 7.0, "mean_absolute_difference_in_changes_between_members_as_percent_of_their_mean_size": 29.3}}}, {"quantity": "the path's highest free energy above the separate reactants at 25 °C, in kJ/mol", "methods_and_checks": ["Each cluster is a free molecule, whose name gives the bond that breaks after a dash, or as atoms 1 and 2 of its SMILES, and one step's rate isn't a film's etch rate. The functionals' values are def2-TZVPD single points by PySCF 2.15.1, in SMD water unless another continuum is named, on B3LYP-D4's structures, which a learned potential proposed, and with B3LYP-D4's vibrations. Any CCSD(T) is Psi4 1.11's DLPNO, with MP2's correction to the basis limit and ωB97M-V's solvation. The separate reactants are the cluster alone, and the etchant with its waters, each at 1 mol/L but for water, which is pure. Every method's barrier is along the path whose top is the lowest found by ωB97M-V, though it may start from a minimum beside that path, and every method's highest free energy is on that same path, which needn't be the lowest by the other methods. These calculations missed their check against measurements. ωB97M-V's barriers are 13 kJ/mol (17%) off on average for molecules in water, and order 49 of 53 clearly different pairs rightly, but its differences are about as far off as the measured ones are large. Against films' etch rates it's 27 kJ/mol (30%) off for Si, Ge and their compounds, and 44 (54%) too low for metals' oxides. It orders only 24 of 35 clear pairs of films rightly, and wrongly makes nitride faster than silica in dilute HF, and Ge slower than Si in H₂O₂.", "In our oxidations by peroxides, ωB97M-V is on average 14 kJ/mol (about 12% of the barrier) above CCSD(T) at 100 highest saddles whose O–O is over 1.7 Å, by up to 49, but on average level with it at 292 shorter ones. So a barrier with a long O–O is probably too high, and its choice between two mechanisms with unlike O–O lengths is unreliable.", "The products' complex is the lowest oxidised form that was found, which may lie further steps beyond the last saddle.", "The etchant's parts start together, and the cost of bringing them together from a dilute bath is left out."], "members": [{"member": "SiH₂(SiH₃)–H", "ωB97M-V": 143.1, "PBE0-D3(BJ)": 112.0, "r²SCAN-D4": 77.5, "LC-ωPBE-D3(BJ)": 161.7, "CCSD(T)": 114.5, "ωB97M-V in C-PCM": 144.7}, {"member": "Si(SiH₃)F₂–H", "ωB97M-V": 97.1, "PBE0-D3(BJ)": 80.9, "r²SCAN-D4": 53.8, "LC-ωPBE-D3(BJ)": 110.7, "ωB97M-V in C-PCM": 112.2}], "agreement": {"margin": 4.0, "all methods": {"on_each_member's_sign": {"agree": 2, "disagree": 0}, "on_each_pair's_order": {"agree": 1, "disagree": 0}}, "PBE0-D3(BJ) against ωB97M-V": {"on_each_member's_sign": {"agree": 2, "disagree": 0}, "on_each_pair's_order": {"agree": 1, "disagree": 0}, "mean_difference": -23.6, "mean_absolute_difference_as_percent_of_the_mean_size": 19.7, "mean_absolute_difference_in_changes_between_members_as_percent_of_their_mean_size": 32.4}, "r²SCAN-D4 against ωB97M-V": {"on_each_member's_sign": {"agree": 2, "disagree": 0}, "on_each_pair's_order": {"agree": 1, "disagree": 0}, "mean_difference": -54.4, "mean_absolute_difference_as_percent_of_the_mean_size": 45.3, "mean_absolute_difference_in_changes_between_members_as_percent_of_their_mean_size": 48.5}, "LC-ωPBE-D3(BJ) against ωB97M-V": {"on_each_member's_sign": {"agree": 2, "disagree": 0}, "on_each_pair's_order": {"agree": 1, "disagree": 0}, "mean_difference": 16.1, "mean_absolute_difference_as_percent_of_the_mean_size": 13.4, "mean_absolute_difference_in_changes_between_members_as_percent_of_their_mean_size": 10.9}, "ωB97M-V in C-PCM against ωB97M-V": {"on_each_member's_sign": {"agree": 2, "disagree": 0}, "on_each_pair's_order": {"agree": 1, "disagree": 0}, "mean_difference": 8.35, "mean_absolute_difference_as_percent_of_the_mean_size": 7.0, "mean_absolute_difference_in_changes_between_members_as_percent_of_their_mean_size": 29.3}}}, {"quantity": "the free energy of the whole reaction with the neutral reagent, between separate molecules with no explicit water at 25 °C, in kJ/mol", "methods_and_checks": ["Each cluster is a free molecule, whose name gives the bond that breaks after a dash, or as atoms 1 and 2 of its SMILES, and one step's rate isn't a film's etch rate. The functionals' values are def2-TZVPD single points by PySCF 2.15.1, in SMD water unless another continuum is named, on B3LYP-D4's structures, which a learned potential proposed, and with B3LYP-D4's vibrations. Any CCSD(T) is Psi4 1.11's DLPNO, with MP2's correction to the basis limit and ωB97M-V's solvation. The separate reactants are the cluster alone, and the etchant with its waters, each at 1 mol/L but for water, which is pure.", "Against eight measured equilibria, ωB97M-V's net reactions are 28 kJ/mol (109%) too favourable for the four in which HF replaces a borate's OH, and 6 (47%) off on average for the rest."], "members": [{"member": "SiH₂(SiH₃)–H", "ωB97M-V": -428.3, "PBE0-D3(BJ)": -421.3, "r²SCAN-D4": -415.6, "LC-ωPBE-D3(BJ)": -432.3, "CCSD(T)": -437.6, "ωB97M-V in C-PCM": -424.9}, {"member": "Si(SiH₃)F₂–H", "ωB97M-V": -477.2, "PBE0-D3(BJ)": -470.0, "r²SCAN-D4": -466.7, "LC-ωPBE-D3(BJ)": -480.9, "CCSD(T)": -486.5, "ωB97M-V in C-PCM": -474.1}], "agreement": {"margin": 4.0, "all methods": {"on_each_member's_sign": {"agree": 2, "disagree": 0}, "on_each_pair's_order": {"agree": 1, "disagree": 0}}, "PBE0-D3(BJ) against ωB97M-V": {"on_each_member's_sign": {"agree": 2, "disagree": 0}, "on_each_pair's_order": {"agree": 1, "disagree": 0}, "mean_difference": 7.1, "mean_absolute_difference_as_percent_of_the_mean_size": 1.6, "mean_absolute_difference_in_changes_between_members_as_percent_of_their_mean_size": 0.4}, "r²SCAN-D4 against ωB97M-V": {"on_each_member's_sign": {"agree": 2, "disagree": 0}, "on_each_pair's_order": {"agree": 1, "disagree": 0}, "mean_difference": 11.6, "mean_absolute_difference_as_percent_of_the_mean_size": 2.6, "mean_absolute_difference_in_changes_between_members_as_percent_of_their_mean_size": 4.5}, "LC-ωPBE-D3(BJ) against ωB97M-V": {"on_each_member's_sign": {"agree": 2, "disagree": 0}, "on_each_pair's_order": {"agree": 1, "disagree": 0}, "mean_difference": -3.85, "mean_absolute_difference_as_percent_of_the_mean_size": 0.9, "mean_absolute_difference_in_changes_between_members_as_percent_of_their_mean_size": 0.6}, "CCSD(T) against ωB97M-V": {"on_each_member's_sign": {"agree": 2, "disagree": 0}, "on_each_pair's_order": {"agree": 1, "disagree": 0}, "mean_difference": -9.3, "mean_absolute_difference_as_percent_of_the_mean_size": 2.1, "mean_absolute_difference_in_changes_between_members_as_percent_of_their_mean_size": 0.0}, "ωB97M-V in C-PCM against ωB97M-V": {"on_each_member's_sign": {"agree": 2, "disagree": 0}, "on_each_pair's_order": {"agree": 1, "disagree": 0}, "mean_difference": 3.25, "mean_absolute_difference_as_percent_of_the_mean_size": 0.7, "mean_absolute_difference_in_changes_between_members_as_percent_of_their_mean_size": 0.6}}}]}